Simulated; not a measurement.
{"formula": "Na5IBr4", "space_group": "I4/mmm", "property": "refractive index and optical absorption", "method": {"name": "r²SCAN+rVV10 by independent particles, moved to HSE06's gap, without excitons, local fields, phonons or spin–orbit coupling", "program": "dft", "known_error": "In our tests on 54 crystals with direct gaps over 1.2 eV, it missed the refractive index measured below the gap by 3% on average, while Abbe numbers were about a quarter too high, and absorption near the edge was often only half the measured."}, "notes": ["If p, d or f levels of I form a band edge, spin–orbit coupling mixes them, which can shrink the spread between polarisations.", "The onsets rest on HSE06's gap, which is too narrow in such halides, and leave out excitons, which lower a real edge and so take back part of that error. In our tests on five, that gap lay from 1.5 eV under the measured edge of absorption to 0.3 above it.", "The remaining notes are on the crystal's structure and ground state.", "The gap of a halide in r²SCAN+rVV10 is typically 25 to 35% too narrow, by our tests.", "With spin–orbit coupling a gap in r²SCAN+rVV10 is usually too narrow, so it needn't be nearer the real one than the gap without."], "caution": "Some of these results are doubtful; see the notes after them.", "values": {"refractive_index_at_long_wavelengths": 1.73, "electronic_permittivity": 2.98, "refractive_index_at_589_nm": 1.76, "birefringence_at_long_wavelengths": 0.002, "birefringence_at_589_nm": 0.002, "abbe_number": 33, "onset_of_direct_absorption_at_1_per_μm_eV": 5.08, "onset_above_band_gap_eV": 0.12, "onset_of_direct_absorption_at_10_per_μm_eV": 6.05, "direct_absorption_at_589_nm_per_μm": 0, "efficiency_of_an_ideal_solar_cell_0.5_μm_thick_by_direct_absorption_percent": 0.0}, "structure": {"cell": {"a": 4.261, "c": 29.975}, "sites": [["Na", "2a", 0, 0, 0], ["Na", "4e", 0, 0, 0.2006], ["Na", "4e", 0, 0, 0.395], ["I", "2b", 0, 0, 0.5], ["Br", "4e", 0, 0, 0.1026], ["Br", "4e", 0, 0, 0.2984]], "relaxed_in": "r²SCAN+rVV10", "starting_structure": "a calculated one from the Alexandria database"}, "ground_state": {"method": "r²SCAN+rVV10", "program": "dft", "energy_above_hull_meV_per_atom": 14, "magnetic_order": "none"}, "notes_on_the_results": {"notes": ["Every transition is moved up by 0.43 eV, which makes the least direct gap 4.99 eV, as in HSE06. The band gap in HSE06 is 4.96 eV, and without phonons nothing is absorbed between the two.", "The transition across r²SCAN+rVV10's least direct gap, at Γ, is allowed: its Kane energy 2|p|²/m is 3.02 eV, as a mean over polarisations (4.5 across c and 0.00 along c). That is summed over the 2 transitions within about 0.03 eV of the lowest.", "Some polarisation reaches 1 per μm at 5.03 eV, and at 5.23 eV all of them do, a spread of 0.20 eV. By axis, it is first reached at 5.03 eV across c and 5.23 eV along c.", "Up to 12 eV, the mean ε₂, smoothed by 0.1 eV, has peaks of 6.2 at 8.2 eV and 4.8 at 10.3 eV.", "Spin–orbit coupling, which is left out, narrows the least direct gap by 0.33 eV, and may move the onsets by as much.", "The remaining notes are on the crystal's structure and ground state.", "Another structure of this formula, one from Alexandria in space group C2/m, lies 5 meV per atom below the crystal."]}, "run_times": {"this_property": ["HSE06 single point with band energies (10 atoms, 25 k-points, bands at 2 k-points): 12 s on 16 vCPUs (Intel Xeon).", "r²SCAN+rVV10 single point with independent-particle optics (10 atoms, 81 k-points, 94 bands, k·p interpolation between the k-points): 57 s on 4 vCPUs (Intel Xeon).", "r²SCAN+rVV10 single point with independent-particle optics (10 atoms, 81 k-points, 1 k-point for the optics, 28 empty bands): 25 s on 4 vCPUs (Intel Xeon).", "Together these used 8.7 vCPU-minutes."]}}